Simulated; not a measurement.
{"formula": "VCrFeGe", "space_group": "F-43m", "property": "magnetic ground state among collinear orders", "method": {"name": "r²SCAN", "program": "dft", "known_error": "On metals of V to Ni other than oxides and halides in our tests, it told rightly whether a magnet has a net moment or is an antiferromagnet in 82 of 96, made strong magnets' net moments 14% too large on average, and gave moments to 13 of 22 that have no magnetic order. Its competing phases and elements may have used any of our builds. Put on one zero, their energies agreed within 0.13 meV per atom in nine of ten, but about one magnetic run in fifty ended in another state."}, "notes": ["The moments are spins alone, and a site's is that within a sphere whose radius is about 0.4 of its atom's shortest bond.", "r²SCAN puts the magnetic metals Cr, Fe and Co too low in energy beside many of their compounds, so one that has been made can seem unstable, most of all where that element is among its competing phases.", "r²SCAN can give a metal moments that are too large, or that the real one lacks, and can choose the wrong order."], "caution": "Some of these results are doubtful; see the notes after them.", "structure": {"cell": {"a": 5.764}, "sites": [["V", "4a", 0, 0, 0], ["Cr", "4c", 0.25, 0.25, 0.25], ["Fe", "4d", 0.75, 0.75, 0.75], ["Ge", "4b", 0.5, 0.5, 0.5]], "relaxed_in": "r²SCAN", "starting_structure": "a calculated one from the Open Quantum Materials Database"}, "values": {"magnetic_order": "ferrimagnetic", "kind_of_order_is_decided_in_this_method": true, "net_moment_μB_per_formula_unit": 1.0, "magnetisation_T": 0.24, "site_moments_μB": {"V": -0.84, "Cr": 1.35, "Fe": 0.53}, "spin_polarisation_at_fermi_level_percent": -100, "whole_band_gap_of_the_insulating_spin_eV": 0.6, "list_of_orders": [{"order": "the ground state's order (spins opposed in all of the Cr–V pairs at 2.50 Å and none of the Cr–Fe pairs at 2.88 Å)", "energy_meV_per_magnetic_atom": 0}, {"order": "spins opposed in 1/3 of the Cr–Fe pairs at 2.88 Å (no moment on V, 0.7 μB on Cr and 1.1 μB on Fe)", "energy_meV_per_magnetic_atom": 54}, {"order": "spins opposed in half of the Cr–Fe pairs at 2.88 Å (0.1 μB on V, 0.8 μB on Cr and 1.1 μB on Fe)", "energy_meV_per_magnetic_atom": 55}]}, "ground_state": {"method": "r²SCAN", "program": "dft", "energy_above_hull_meV_per_atom": 146}, "notes_on_the_results": {"notes": ["By their coarse meshes of k-points, the list's energies can be several meV off.", "The polarisation is averaged over about 0.1 eV, and is negative since it favours the minority spin.", "Spins are opposed in all of the Cr–V pairs at 2.50 Å and in all of the Fe–V pairs at 2.50 Å.", "This is the lowest state found from 16 collinear starts. The list's distances and energies, per V or Cr or Fe atom, are from rougher runs with fewer k-points, on the structure relaxed from parallel spins. Some spins of a parallel start turned over by themselves, so there is no relaxed parallel state to compare with. The list leaves out further states, from +56 up.", "It is a half-metal, with its gap in the majority spin."]}}